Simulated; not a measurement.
{"formula": "Cs2KRuF6", "space_group": "Fm-3m", "property": "band gap", "method": {"name": "HSE06, without phonons or spin–orbit coupling", "program": "dft", "known_error": "In our one test on a magnet of a 4d or 5d metal HSE06's gap was about 2 eV wider than the measured one, and in 44 magnetic insulators of 3d metals it missed by 0.7 eV on average."}, "notes": ["Excitations within a partly filled d shell can absorb light far below this gap.", "An atomic sphere holds only a third to three quarters of a 4d or 5d ion's spin.", "The remaining notes are on the crystal's structure and ground state.", "r²SCAN can choose the wrong magnetic order, or give one to a crystal that really has none."], "caution": "The crystal's structure or ground state is in some doubt; see the notes after the results.", "values": {"band_gap_eV": 2.66, "gap_type": "direct", "valence_top_at": "X", "conduction_bottom_at": "X", "least_direct_gap_eV": 2.66, "sizes_of_the_largest_moments_within_atomic_spheres_μB": {"Ru": 0.66}}, "structure": {"cell": {"a": 9.097}, "sites": [["Cs", "8c", 0.25, 0.25, 0.25], ["K", "4a", 0, 0, 0], ["Ru", "4b", 0.5, 0.5, 0.5], ["F", "24e", 0.2794, 0, 0]], "relaxed_in": "r²SCAN", "starting_structure": "a calculated one from the Materials Project"}, "ground_state": {"method": "r²SCAN", "program": "dft", "energy_above_hull_meV_per_atom": 0, "band_gap_eV": 0.8, "magnetic_order": "ferromagnetic", "kind_of_order_is_decided_in_this_method": false}, "notes_on_the_results": {"notes": ["Both edges belong to the minority spin.", "The remaining notes are on the crystal's structure and ground state.", "The magnetic order is undecided, since the lowest states are too close to rank with confidence.", "A distortion to a lower symmetry strains the crystal by up to 0.9% and shifts atoms by up to 0.02 Å, which is averaged out in the structure that is given.", "The ground state leaves out spin–orbit coupling, which is strong on Ru, and can change or remove the moments, and with them the order and any gap."]}, "run_times": {"this_property": ["HSE06 single point with band energies (10 atoms, 75 k-points, bands at 5 k-points, spin-polarised): 46 s on 16 vCPUs (Intel Xeon)."]}}